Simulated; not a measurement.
{"formula": "Cu3In", "space_group": "I4/mmm", "property": "Bader charges", "method": {"name": "r²SCAN, with Bader's analysis of the density", "program": "our DFT code", "known_error": "In our tests on over 100 crystals, our DFT code's and VASP's mean charges of an element differed by 0.01 e in the median, and by about 0.3 e at most, in perchlorates, where our DFT code's match a calculation with all the electrons."}, "notes": ["A Bader charge is not an oxidation state: in a salt it's usually smaller, and in an alloy it also counts how the atoms share the space.", "Our own script averages the atoms' charges, and gives any maximum of the density on a bond between two like atoms of a non-metal or metalloid to those atoms.", "Electrons between the atoms, as in an electride, count as an atom's unless the density has a maximum there."], "caution": "The crystal's structure or ground state is in some doubt; see the notes after the results.", "values": {"mean_charges_e": {"Cu": -0.12, "In": 0.35}, "mean_basin_volumes_Å3": {"Cu": 13.0, "In": 16.1}}, "structure": {"cell": {"a": 3.875, "c": 7.36}, "sites": [["Cu", "2a", 0, 0, 0], ["Cu", "4d", 0, 0.5, 0.25], ["In", "2b", 0, 0, 0.5]], "relaxed_in": "r²SCAN", "starting_structure": "a guess, made by putting other elements into another crystal's structure, and relaxing or resizing it with learned potentials"}, "ground_state": {"method": "r²SCAN", "program": "our DFT code", "energy_above_hull_meV_per_atom": 44, "magnetic_order": "none"}, "notes_on_the_results": {"notes": ["The remaining notes are on the crystal's structure and ground state.", "Another structure of this formula, one from the Materials Project in space group P6_3/mmc, lies 23 meV per atom below the crystal."]}, "run_times": {"this_property": ["Our DFT code, r²SCAN single point with Bader charges (4 atoms, 3,888 k-points): 25 s on 4 vCPUs (Intel Xeon)."]}}